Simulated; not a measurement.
{"formula": "FrBa2Zn2F9", "space_group": "R3m", "property": "refractive index and optical absorption", "method": {"name": "r²SCAN with spin–orbit coupling, by independent particles, with the shift that would give HSE06's gap without the coupling, and without excitons, local fields or phonons", "program": "dft", "known_error": "In our tests it missed 15 measured gaps of compounds of Tl, Pb or Bi by 0.4 eV on average, mostly too low, and eight refractive indices were 4% too high."}, "notes": ["Each transition is smeared by 0.1 eV, which limits how well an onset is placed.", "The onsets rest on HSE06's gap, which is too narrow in such halides, and leave out excitons, which lower a real edge and so take back part of that error. In our tests on five, that gap lay from 1.5 eV under the measured edge of absorption to 0.3 above it.", "The remaining notes are on the crystal's structure and ground state.", "Nearly all the compounds of Fr from which the hull is built are copies of like elements' compounds, so a missing competing phase is likelier than usual.", "The gap of a halide in r²SCAN is typically 25 to 35% too narrow, by our tests.", "With spin–orbit coupling a gap in r²SCAN is usually too narrow, so it needn't be nearer the real one than the gap without."], "structure": {"cell": {"a": 5.94, "c": 21.237}, "sites": [["Fr", "3a", 0, 0, 0], ["Ba", "3a", 0, 0, 0.2158], ["Ba", "3a", 0, 0, 0.4242], ["Zn", "3a", 0, 0, 0.6098], ["Zn", "3a", 0, 0, 0.8251], ["F", "9b", 0.1578, 0.8422, 0.5444], ["F", "9b", 0.1621, 0.8379, 0.3186], ["F", "9b", 0.168, 0.832, 0.7814]], "relaxed_in": "r²SCAN", "starting_structure": "a guess, made by putting other elements into another crystal's structure, with its cell estimated from like compounds, by learned potentials and a fit to DFT's volumes"}, "values": {"refractive_index_at_long_wavelengths": 1.58, "electronic_permittivity": 2.5, "refractive_index_at_589_nm": 1.59, "birefringence_at_long_wavelengths": 0.001, "birefringence_at_589_nm": 0.001, "abbe_number": 84, "onset_of_direct_absorption_at_1_per_μm_eV": 7.45, "onset_above_band_gap_eV": 0.5, "onset_of_direct_absorption_at_10_per_μm_eV": 8.73, "direct_absorption_at_589_nm_per_μm": 0, "efficiency_of_an_ideal_solar_cell_0.5_μm_thick_by_direct_absorption_percent": 0.0}, "ground_state": {"method": "r²SCAN", "program": "dft", "energy_above_hull_meV_per_atom": 30, "magnetic_order": "none"}, "notes_on_the_results": {"notes": ["Every transition is moved up by 1.50 eV, which without the coupling would make the least direct gap 7.17 eV, as in HSE06. The coupling narrows r²SCAN's least direct gap by 0.21 eV, to 5.46 eV, which the shift makes 6.96 eV. It narrows r²SCAN's band gap by 0.22 eV, and the same change turns the 7.17 eV in HSE06 into 6.95 eV.", "Direct absorption that is under 1 per μm, but can still matter in a thick piece, begins at the least direct gap of 6.96 eV.", "Some polarisation reaches 1 per μm at 7.37 eV, and at 7.51 eV all of them do, a spread of 0.15 eV. By axis, it is first reached at 7.37 eV across c and 7.51 eV along c.", "Up to 14 eV, the mean ε₂, smoothed by 0.1 eV, has peaks of 2.5 at 11.5 eV and 2.5 at 13.2 eV.", "Without the coupling, by the same functional and shift, absorption would reach 1 per μm at 7.75 eV, which is 0.58 eV above its band gap of 7.17 eV; the spread between polarisations would be 0.31 eV; the index at 589 nm would be 1.59; the Abbe number would be 86.4; a film's efficiency would be 0.0%.", "HSE06's own gap with the coupling is 6.55 eV, where this spectrum takes 6.95."]}, "run_times": {"this_property": ["r²SCAN single point (14 atoms, 50 k-points): 7 s on 4 vCPUs (AMD EPYC).", "HSE06 single point with band energies (14 atoms, 25 k-points, bands at 3 k-points): 26 s on 16 vCPUs (Intel Xeon).", "r²SCAN+SOC single point with band energies (14 atoms, 50 k-points, with a search for the band edges over many further k-points): 98 s on 16 vCPUs (Intel Xeon).", "r²SCAN+SOC single point with independent-particle optics (14 atoms, 108 k-points, 6,912-point k-mesh for the optics, 118 empty bands): 62 min on 32 vCPUs (Intel Xeon).", "r²SCAN single point with independent-particle optics (14 atoms, 108 k-points, 6,912-point k-mesh for the optics, 59 empty bands): 7.6 min on 16 vCPUs (Intel Xeon).", "r²SCAN single point with independent-particle optics (14 atoms, 108 k-points, 59 empty bands, k·p interpolation between the k-points): 6.5 min on 4 vCPUs (AMD EPYC).", "Together these used 36 vCPU-hours."]}}